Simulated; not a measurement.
{"formula": "Ba6Sr5Ca", "space_group": "Immm", "property": "magnetic ground state among collinear orders", "method": {"name": "r²SCAN", "program": "dft", "known_error": "On metals with no moment on V to Ni or in an f shell in our tests, it told rightly whether a magnet has a net moment or is an antiferromagnet in 4 of 7, gave moments to 7 of 18 that have no magnetic order, and made weak magnets' moments several times too large. Its competing phases and elements may have used any of our builds. Put on one zero, their energies agreed within 0.13 meV per atom in nine of ten, but about one magnetic run in fifty ended in another state."}, "notes": ["The moments are spins alone, and a site's is that within a sphere whose radius is about 0.4 of its atom's shortest bond.", "The polarisation is averaged over about 0.1 eV."], "caution": "Some of these results are doubtful; see the notes after them.", "values": {"magnetic_order": "ferromagnetic", "kind_of_order_is_decided_in_this_method": false, "net_moment_μB_per_formula_unit": 0.48, "magnetisation_T": 0.008, "site_moments_μB": {"Ca": 0.03}, "spin_polarisation_at_fermi_level_percent": 19, "list_of_orders": [{"order": "parallel spins", "energy_meV_per_magnetic_atom": 0}, {"order": "no moments", "energy_meV_per_magnetic_atom": 77}]}, "structure": {"cell": {"a": 6.974, "b": 9.933, "c": 21.011}, "sites": [["Ba", "4g", 0, 0.2561, 0], ["Ba", "8l", 0, 0.2469, 0.3363], ["Sr", "2b", 0, 0.5, 0.5], ["Sr", "4i", 0, 0, 0.1669], ["Sr", "4j", 0.5, 0, 0.3307], ["Ca", "2c", 0.5, 0.5, 0]], "relaxed_in": "r²SCAN", "starting_structure": "a calculated one from the Alexandria database"}, "ground_state": {"method": "r²SCAN", "program": "dft", "energy_above_hull_meV_per_atom": 2}, "notes_on_the_results": {"notes": ["By their coarse meshes of k-points, the list's energies can be several meV off.", "The magnetic order is undecided, since no order with opposed spins was tried. The values are for parallel spins. DFT often gives a metal weak moments that the real one lacks, so this one's may not be real.", "This is the lowest state found from two collinear starts. The list's distances and energies, per magnetic atom, are from rougher runs with fewer k-points, on the structure relaxed from parallel spins. With the two compared states relaxed and with the full k-points, the best other state lies 78 meV per magnetic atom higher. The atoms that count as magnetic here are 2/3 of the Ba, 1/5 of the Sr and all of the Ca."]}}